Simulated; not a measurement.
{"material": "amorphous SiO₂/largely crystalline HfO₂ with an oxide layer of 75% Sm and 25% Ta", "family": "dipole layers between amorphous silica and largely crystalline hafnia", "design": {"dopant": "Sm", "codopant": "Ta", "share": 25}, "added_cations_1e14_per_cm2": {"Sm": 5.44, "Ta": 1.81}, "method": "Learned potentials made this structure. NEP89 quenched the two films, and PET-MAD relaxed them, and then, with every mass set to 25 u, melted the middle of the stack at 5000 K, held it at 3200 K for 4.5 ps, cooled it to 1400 K in 9 ps and then to 100 K, and relaxed it. r²SCAN in our DFT code at 500 eV (PAW, Γ point, dipole correction) then relaxed it for up to 12 steps, towards 0.12 eV/Å. Atoms tagged 0 stayed where the potentials put them, and those tagged 2 moved as one body. The undoped stacks' and crystalline oxides' values were calculated beforehand in our DFT code, with the same PAW files. A threshold shift is the vacuum step of a blank, which is the same stack with a layer of HfO₂, less this stack's. The learned potential is poor for open 4f shells, so it melted Y in place of Sm, and only the DFT relaxation tells the two apart. There Sm is trivalent, with its 4f electrons held in the core, so their levels are left out of the gap.", "check_against_measurements": "This method missed its check: for six elements, differences between mean shifts were 0.32 V off, where 0.25 was allowed and predicting no change gives 0.44. That supports a large change's direction, and not its size. The other quantities are unchecked. No measured shift was compared for Sm.", "limits": "There is no silicon channel, gate metal or fixed charge, and the layer was put at the interface by hand. The potentials have no explicit long-range electrostatics. PET-MAD's energies favour large dipoles more than r²SCAN's do, so it probably exaggerates differences between layers. The slab's free faces can set its gap. The melt's height is fixed by an assumed volume for each oxide, which the added thickness mostly repeats.", "note": "This is one small glass. Its step scatters from glass to glass by 0.6 to 1.2 V, depending on the layer, so only the mean of many is a prediction. A state's shares are as our DFT code divides it among the atoms, and another division would give other shares.", "caution": "Some of these results are doubtful; see the notes after them.", "zero_of_the_shifts": "The blank only adds HfO₂ to HfO₂, which should shift nothing, yet its vacuum step lies 0.26 ± 0.05 V from that of the stack with no layer, for an unknown cause. So the zero of these shifts is unsure by about that much, and those from the blank were mostly more negative than the measured ones.", "threshold_shift_of_all_cells_V": {"mean": -0.351, "standard_error": 0.07, "cells": 128, "mean_from_the_stack_with_no_layer": -0.087}, "r2SCAN": {"vacuum_step_hafnia_less_silica_eV": -1.2, "slab_gap_eV": 4.124, "highest_filled_state_shares": {"O": 0.93, "Si": 0.02, "Hf": 0.02, "Sm": 0.03, "Ta": 0.0}, "lowest_empty_state_shares": {"O": 0.47, "Si": 0.03, "Hf": 0.06, "Sm": 0.4, "Ta": 0.03}, "threshold_shift_V": -0.408, "largest_force_left_eV_per_angstrom": 0.118, "dopants": {"Sm": {"effective_coordination_number": 5.74, "oxygen_bond_angstrom": 2.347, "share_of_its_oxygens_on_Si": 0.26, "share_of_its_oxygens_on_Hf": 0.59}, "Ta": {"effective_coordination_number": 4.58, "oxygen_bond_angstrom": 1.904, "share_of_its_oxygens_on_Si": 0.3, "share_of_its_oxygens_on_Hf": 0.3}}, "Si_O_Si_bridges": 44, "oxygens_on_one_Si": 8, "O_O_bonds": 0}, "structure_from_the_learned_potentials": {"cell_angstrom": [10.5, 10.5, 29.0], "elements": "O O O Si O Si O Si O O O Si Si O Si O Si O O Si O O O Si Si O O O Si Si O Si O Si O Si O Si O Si O O Si O Si O O O O Si O O O O O O O O O O Si O Si O Si O O O O O Si O Hf Hf O Hf O O O O O O Hf O Hf Hf O Hf O Hf O O O O O Hf Hf Hf O O Hf O Hf O O O O Hf Hf O O O Hf O O O Hf O O Hf O O O Hf O O O O O O Hf O Hf O O O Hf O O Hf O O Hf O Sm O O Sm O Sm Ta O O Ta Sm O O O O Sm O O O O Sm O", "tags": "1110100110100011111010010000001110010101011001001011010100111100100011102221121221221211112211121112121211212121221211222122212121112122121212211111111111111111111111", "positions_angstrom": [[2.454, 5.885, 9.686], [4.632, 2.583, 16.25], [4.706, 0.131, 9.687], [3.048, 6.274, 8.337], [5.545, 5.814, 9.775], [3.704, 4.766, 5.872], [3.866, 1.414, 7.383], [5.792, 9.761, 10.548], [0.483, 8.891, 12.75], [5.513, 8.206, 5.258], [8.329, 5.578, 12.18], [8.765, 9.824, 6.19], [5.03, 0.634, 8.199], [2.208, 0.648, 5.434], [1.598, 8.35, 11.736], [5.394, 9.928, 12.079], [5.594, 7.176, 8.881], [8.3, 8.216, 11.675], [8.626, 1.745, 9.665], [8.962, 6.721, 6.381], [2.49, 0.061, 14.439], [8.94, 5.704, 7.661], [10.147, 10.12, 5.346], [2.286, 5.371, 11.149], [7.987, 1.631, 8.177], [7.657, 6.452, 5.411], [0.04, 3.918, 8.818], [5.44, 9.821, 7.308], [5.764, 9.775, 5.701], [8.961, 4.293, 8.458], [5.986, 8.265, 9.967], [7.64, 7.007, 12.561], [1.078, 1.298, 9.323], [3.611, 1.467, 5.782], [2.461, 5.691, 5.269], [5.28, 5.561, 11.354], [8.666, 0.412, 7.38], [9.017, 1.781, 11.243], [1.766, 6.825, 7.516], [0.813, 10.113, 9.137], [6.324, 6.992, 7.455], [8.14, 4.439, 9.854], [5.685, 1.741, 15.29], [6.371, 1.542, 8.25], [6.106, 6.777, 5.849], [9.091, 0.316, 11.915], [8.414, 3.063, 7.528], [5.112, 5.533, 5.446], [1.644, 9.142, 10.219], [1.471, 6.856, 5.907], [7.312, 10.222, 10.282], [9.789, 9.63, 9.652], [4.819, 0.511, 5.106], [3.768, 5.337, 11.83], [8.879, 8.308, 6.786], [6.122, 4.23, 11.648], [3.632, 4.993, 7.493], [3.628, 3.132, 5.46], [1.47, 6.66, 11.764], [10.444, 2.495, 11.273], [8.702, 9.608, 10.882], [5.981, 6.725, 12.321], [1.202, 9.896, 5.852], [1.726, 8.403, 5.372], [7.725, 4.262, 11.418], [1.096, 9.805, 7.456], [4.09, 7.516, 8.536], [7.354, 10.024, 5.373], [8.109, 2.832, 12.053], [1.852, 3.821, 10.794], [0.772, 2.874, 9.942], [10.402, 6.494, 5.64], [4.191, 9.373, 23.46], [9.448, 9.368, 23.472], [5.338, 0.62, 23.894], [2.987, 9.14, 19.726], [7.01, 5.835, 18.282], [0.412, 2.368, 22.076], [9.737, 9.63, 18.06], [5.664, 5.872, 22.075], [5.334, 4.123, 23.89], [4.647, 9.545, 18.578], [4.187, 5.87, 23.46], [8.194, 2.369, 21.89], [6.01, 0.58, 18.364], [1.529, 0.62, 22.358], [9.604, 4.141, 19.681], [0.09, 7.771, 17.865], [9.527, 7.651, 19.728], [8.382, 5.81, 19.799], [0.415, 9.37, 22.077], [8.189, 5.872, 21.889], [2.061, 0.614, 20.089], [7.049, 0.623, 20.164], [1.736, 4.136, 20.288], [1.524, 7.619, 22.354], [8.108, 5.964, 16.414], [3.019, 2.592, 19.754], [6.993, 7.639, 20.209], [2.898, 0.625, 23.833], [0.609, 0.619, 18.435], [0.091, 7.615, 23.888], [2.804, 5.848, 19.744], [5.334, 7.621, 23.891], [7.193, 9.33, 18.213], [9.655, 0.686, 20.021], [8.152, 0.621, 23.851], [5.849, 7.73, 18.494], [4.189, 2.37, 23.462], [7.235, 2.303, 18.02], [2.937, 5.867, 21.871], [9.043, 0.012, 15.072], [1.525, 4.118, 22.355], [2.943, 9.381, 21.873], [6.428, 7.494, 16.548], [5.669, 9.373, 22.081], [8.442, 2.433, 19.739], [7.113, 4.07, 20.245], [2.894, 4.122, 23.829], [9.446, 2.366, 23.472], [0.409, 5.867, 22.072], [1.881, 2.432, 18.103], [8.149, 7.621, 23.846], [6.779, 4.121, 22.372], [0.091, 4.117, 23.89], [0.8, 0.797, 16.373], [2.942, 2.368, 21.872], [9.211, 7.768, 16.294], [2.895, 7.622, 23.823], [9.523, 5.921, 17.974], [8.536, 9.435, 19.772], [9.796, 2.254, 18.042], [9.443, 5.866, 23.471], [4.193, 7.342, 19.624], [8.148, 4.12, 23.846], [8.198, 9.378, 21.89], [0.156, 4.142, 17.809], [0.095, 0.618, 23.893], [1.752, 7.608, 20.289], [6.784, 0.622, 22.375], [1.683, 9.253, 18.247], [5.668, 2.371, 22.082], [6.779, 7.622, 22.372], [1.504, 5.895, 18.153], [5.657, 3.989, 17.811], [7.622, 7.256, 14.164], [7.011, 2.482, 14.874], [5.325, 6.512, 14.854], [4.082, 4.353, 19.284], [7.479, 9.149, 15.583], [4.085, 9.88, 13.534], [3.054, 8.715, 12.411], [4.654, 1.848, 18.964], [2.434, 5.978, 16.15], [0.509, 9.511, 14.834], [5.015, 8.775, 14.647], [1.343, 7.558, 16.074], [6.484, 4.958, 15.856], [1.646, 4.19, 16.134], [8.688, 1.97, 16.035], [4.774, 1.15, 14.097], [9.311, 4.187, 16.252], [6.224, 0.474, 16.275], [3.231, 5.986, 14.514], [2.478, 2.02, 15.864], [4.08, 6.145, 17.042]]}, "structure_after_r2SCAN": {"cell_angstrom": [10.5, 10.5, 29.0], "elements": "O O O Si O Si O Si O O O Si Si O Si O Si O O Si O O O Si Si O O O Si Si O Si O Si O Si O Si O Si O O Si O Si O O O O Si O O O O O O O O O O Si O Si O Si O O O O O Si O Hf Hf O Hf O O O O O O Hf O Hf Hf O Hf O Hf O O O O O Hf Hf Hf O O Hf O Hf O O O O Hf Hf O O O Hf O O O Hf O O Hf O O O Hf O O O O O O Hf O Hf O O O Hf O O Hf O O Hf O Sm O O Sm O Sm Ta O O Ta Sm O O O O Sm O O O O Sm O", "tags": "1110100110100011111010010000001110010101011001001011010100111100100011102221121221221211112211121112121211212121221211222122212121112122121212211111111111111111111111", "positions_angstrom": [[2.463, 5.777, 9.647], [4.671, 2.765, 16.043], [4.722, 0.122, 9.685], [3.048, 6.274, 8.337], [5.557, 5.762, 9.704], [3.704, 4.766, 5.872], [3.866, 1.414, 7.383], [5.832, 9.75, 10.515], [0.474, 8.863, 12.522], [5.513, 8.206, 5.258], [8.374, 5.527, 12.162], [8.765, 9.824, 6.19], [5.03, 0.634, 8.199], [2.208, 0.648, 5.434], [1.646, 8.308, 11.6], [5.491, 9.948, 12.059], [5.591, 7.16, 8.874], [8.341, 8.145, 11.546], [8.631, 1.74, 9.657], [8.962, 6.721, 6.381], [2.429, -0.007, 14.199], [8.94, 5.704, 7.661], [10.147, 10.12, 5.346], [2.316, 5.322, 11.127], [7.987, 1.631, 8.177], [7.657, 6.452, 5.411], [0.04, 3.918, 8.818], [5.44, 9.821, 7.308], [5.764, 9.775, 5.701], [8.961, 4.293, 8.458], [5.959, 8.23, 9.984], [7.686, 6.971, 12.466], [1.118, 1.3, 9.287], [3.611, 1.467, 5.782], [2.461, 5.691, 5.269], [5.316, 5.5, 11.278], [8.666, 0.412, 7.38], [9.024, 1.735, 11.226], [1.766, 6.825, 7.516], [0.855, 10.114, 9.102], [6.324, 6.992, 7.455], [8.143, 4.428, 9.846], [5.649, 1.816, 15.134], [6.371, 1.542, 8.25], [6.106, 6.777, 5.849], [9.05, 0.266, 11.88], [8.414, 3.063, 7.528], [5.112, 5.533, 5.446], [1.716, 9.1, 10.097], [1.471, 6.856, 5.907], [7.354, 10.152, 10.168], [9.843, 9.638, 9.618], [4.819, 0.511, 5.106], [3.814, 5.267, 11.769], [8.879, 8.308, 6.786], [6.15, 4.172, 11.605], [3.632, 4.993, 7.493], [3.628, 3.132, 5.46], [1.504, 6.62, 11.698], [10.476, 2.401, 11.26], [8.738, 9.564, 10.814], [6.039, 6.675, 12.206], [1.202, 9.896, 5.852], [1.726, 8.403, 5.372], [7.754, 4.22, 11.407], [1.096, 9.805, 7.456], [4.09, 7.516, 8.536], [7.354, 10.024, 5.373], [8.165, 2.81, 12.052], [1.847, 3.773, 10.823], [0.778, 2.85, 9.925], [10.402, 6.494, 5.64], [4.314, 9.422, 23.294], [9.571, 9.417, 23.306], [5.46, 0.669, 23.728], [3.07, 9.19, 19.548], [7.145, 5.947, 18.145], [0.534, 2.417, 21.91], [9.857, 9.68, 17.906], [5.786, 5.921, 21.909], [5.457, 4.172, 23.723], [4.782, 9.628, 18.54], [4.31, 5.918, 23.293], [8.316, 2.417, 21.723], [6.103, 0.658, 18.238], [1.652, 0.669, 22.192], [9.7, 4.207, 19.522], [0.194, 7.83, 17.713], [9.622, 7.72, 19.576], [8.512, 5.876, 19.639], [0.537, 9.418, 21.911], [8.312, 5.92, 21.722], [2.16, 0.656, 19.92], [7.163, 0.673, 20.017], [1.796, 4.163, 20.119], [1.646, 7.668, 22.188], [8.212, 6.052, 16.27], [3.098, 2.637, 19.58], [7.099, 7.721, 20.066], [3.02, 0.674, 23.667], [0.714, 0.69, 18.247], [0.214, 7.663, 23.721], [2.859, 5.881, 19.587], [5.456, 7.669, 23.725], [7.307, 9.417, 18.009], [9.774, 0.748, 19.855], [8.275, 0.669, 23.685], [5.976, 7.822, 18.369], [4.311, 2.418, 23.296], [7.369, 2.314, 17.849], [3.059, 5.915, 21.704], [9.034, 0.068, 14.871], [1.648, 4.167, 22.189], [3.065, 9.43, 21.706], [6.416, 7.501, 16.431], [5.792, 9.422, 21.914], [8.558, 2.491, 19.573], [7.215, 4.117, 20.063], [3.017, 4.17, 23.662], [9.568, 2.414, 23.306], [0.532, 5.916, 21.906], [1.995, 2.464, 17.918], [8.271, 7.669, 23.679], [6.902, 4.169, 22.205], [0.213, 4.166, 23.724], [0.809, 0.849, 16.181], [3.064, 2.416, 21.705], [9.28, 7.862, 16.135], [3.017, 7.671, 23.657], [9.649, 5.995, 17.821], [8.649, 9.512, 19.602], [9.91, 2.325, 17.898], [9.566, 5.915, 23.305], [4.243, 7.352, 19.3], [8.27, 4.168, 23.679], [8.32, 9.426, 21.723], [0.256, 4.196, 17.651], [0.218, 0.666, 23.726], [1.841, 7.658, 20.114], [6.906, 0.67, 22.208], [1.814, 9.316, 18.041], [5.791, 2.419, 21.915], [6.901, 7.67, 22.206], [1.615, 5.886, 17.974], [5.744, 4.063, 17.701], [7.671, 7.262, 14.05], [6.985, 2.442, 14.601], [5.328, 6.433, 14.696], [4.15, 4.407, 19.22], [7.39, 9.239, 15.399], [4.06, 9.866, 13.407], [3.114, 8.66, 12.25], [4.763, 1.954, 18.783], [2.433, 5.934, 15.931], [0.436, 9.442, 14.691], [4.962, 8.788, 14.56], [1.386, 7.548, 15.952], [6.677, 4.963, 15.686], [1.615, 4.186, 15.904], [8.761, 2.073, 15.819], [4.616, 1.198, 14.036], [9.41, 4.3, 16.101], [6.116, 0.563, 16.153], [3.14, 6.008, 14.267], [2.542, 2.033, 15.522], [4.125, 5.944, 16.73]]}, "notes_on_the_results": {"known_limit": "Where our DFT code holds a lanthanide's 4f shell in the core, it uses pslibrary's PAW files with an added f projector. That projector was set by agreement with VASP, so a repeat in VASP isn't wholly independent. "}, "run_times": ["melt and quench of 2 cells with the learned potential PET-MAD, 64 runs (166 atoms): 3,091 to 5,809 s each on 4 vCPUs (AMD EPYC, Intel Xeon).", "r²SCAN relaxation in our DFT code, 128 runs (166 atoms): 147 to 1,119 s each on 16 vCPUs (AMD EPYC, Intel Xeon).", "HSE06 single point in our DFT code, 4 runs (166 atoms): 480 to 665 s each on 16 vCPUs (AMD EPYC)."]}